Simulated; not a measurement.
{"formula": "Sc8Hf2Zr", "space_group": "C2/m", "property": "Bader charges", "method": {"name": "r²SCAN, with Bader's analysis of an all-electron density by linearised augmented plane waves (LAPW), on the structure that was relaxed by PAW", "program": "The DFT code, after a first analysis in the DFT code", "known_error": "LAPW is used since a first analysis by PAW showed a very flat density between the atoms. There a small change of the density can create, remove or multiply the electrons outside the atoms, and the DFT code warns that even a small error or strain can change an atom's charge by over 1 e. We give no figure for LAPW's own error, and these values are for one functional, one volume and one k-mesh, and for its default basis. A larger basis can still change or remove a faint maximum."}, "notes": ["Sites are numbered by element in the order of the structure's list, and are given only where an element's atoms differ by 0.05 e or more.", "A Bader charge is not an oxidation state: in a salt it's usually smaller, and in an alloy it also counts how the atoms share the space.", "Our own script averages the atoms' charges, and gives any maximum of the density on a bond between two like atoms of a non-metal or metalloid to those atoms.", "Electrons between the atoms, as in an electride, count as an atom's unless the density has a maximum there.", "The values leave out spin–orbit coupling."], "caution": "The crystal's structure or ground state is in some doubt; see the notes after the results.", "values": {"mean_charges_e": {"Sc": 0.63, "Hf": -1.98, "Zr": -1.08}, "charges_of_unlike_sites_e": {"Sc1": 0.94, "Sc2": 0.71, "Sc3": 0.06, "Sc4": 0.81}, "mean_basin_volumes_Å3": {"Sc": 19.3, "Hf": 39.3, "Zr": 32.8}}, "structure": {"cell": {"a": 16.607, "b": 4.616, "c": 7.168, "beta": 104.68}, "sites": [["Sc", "4i", 0.0863, 0, 0.4536], ["Sc", "4i", 0.1766, 0, 0.9041], ["Sc", "4i", 0.2759, 0, 0.3603], ["Sc", "4i", 0.3683, 0, 0.8278], ["Hf", "4i", 0.4573, 0, 0.275], ["Zr", "2a", 0, 0, 0]], "relaxed_in": "r²SCAN", "starting_structure": "a calculated one from the Alexandria database"}, "ground_state": {"method": "r²SCAN", "program": "dft", "energy_above_hull_meV_per_atom": 88, "magnetic_order": "antiferromagnetic"}, "notes_on_the_results": {"notes": ["LAPW finds no maxima of the density that belong to no atom, but a small change of the density could create some.", "A run by PAW on the same build, with a cutoff of 700 eV, has no electrons outside the atoms, and the same charges within 0.02 e.", "The LAPW run was spin-polarised, and its cell of 11 atoms ended with an absolute magnetisation of 4.14 μB, for the first analysis's 4.06. Its warning lost_moment compares with the moments that it began with.", "The remaining notes are on the crystal's structure and ground state.", "DFT often gives a metal weak moments that the real one lacks, so this one's may not be real."]}, "run_times": {"this_property": ["r²SCAN single point with Bader charges, 2 runs (11 atoms, 405 k-points, spin-polarised): 7.0 to 8.1 min each on 16 vCPUs (AMD EPYC).", "r²SCAN all-electron LAPW single point with Bader charges (11 atoms, 405 k-points, spin-polarised): 13 min on 16 vCPUs (Intel Xeon).", "r²SCAN single point with Bader charges (11 atoms, 405 k-points, spin-polarised, 700 eV cutoff): 3.2 min on 16 vCPUs (Intel Xeon).", "Together these used 8.4 vCPU-hours."]}}